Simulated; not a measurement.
{"formula": "YFeO3", "space_group": "Pnma", "property": "the gap and the moments in a hybrid functional", "method": {"name": "a hybrid functional, starting from the crystal as relaxed in r²SCAN+U (U = 2.5 eV on Fe)", "program": "dft", "settings": {"hybrid": "B3LYP"}, "run_in": "B3LYP", "as_run": ["The DFT code calculated the crystal as relaxed in r²SCAN+U, with no atom moved and in its magnetic order, in B3LYP, which has 20% exact exchange at every range, with parameters fitted to molecules."], "in_general": "Bands and any moments are made self-consistent in the hybrid from the ground state's magnetic order, with atoms held and without spin–orbit coupling. The less a crystal screens, the more exact exchange it needs. In our tests against 125 nonmagnetic solids' measured gaps, HSE06 was mostly nearer where PBE0 gave under 5 eV, which averaged 0.5 too wide. PBE0 was nearer above. Beyond 6.5 eV both fell short. The DFT code gives the levels and the moments, and our own scripts find the band edges among them."}, "notes": ["The DFT code calculated the crystal as relaxed in r²SCAN+U, with no atom moved and in its magnetic order, in B3LYP, which has 20% exact exchange at every range, with parameters fitted to molecules."], "structure": {"cell": {"a": 5.601, "b": 7.629, "c": 5.285}, "sites": [["Y", "4c", 0.0687, 0.25, 0.4811], ["Fe", "4a", 0, 0, 0], ["O", "4c", 0.459, 0.25, 0.6127], ["O", "8d", 0.1958, 0.558, 0.6929]], "relaxed_in": "r²SCAN+U (U = 2.5 eV on Fe)", "starting_structure": "a measured one from the Crystallography Open Database"}, "values": {"band_gap_by_B3LYP_in_eV": 3.55}, "notes_on_the_results": {"notes": ["Band gap (B3LYP): 3.55 eV, direct, at the zone-boundary point k = (0, 0.5, 0.5). r²SCAN+U's own gap is 2.69 eV, and direct. Here k is in the reciprocal axes of the conventional cell.", "Moments in B3LYP: Fe 3.91 (3.94 before) μB, with a net moment of 0.00 μB per formula unit."]}, "run_times": {"this_calculation": ["B3LYP single point with band energies (20 atoms, 32 k-points, bands at 1 k-point, spin-polarised): 96 s on 16 vCPUs (AMD EPYC)."]}}